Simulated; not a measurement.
{"material": "amorphous Nb₂Sr₂O₇ on 4H-SiC", "family": "amorphous insulators on GaN and silicon carbide", "design": {"channel": "4H-SiC", "host": "Sr", "guest": "Nb", "share": 0.5, "nitrogen": 0}, "what": "one cell of amorphous Nb₂Sr₂O₇", "formula": "Nb18Sr18O63", "method": "Quenched from the melt with the learned potential PET-MAD, which also gave the vibrations, and relaxed with its cell in r²SCAN (our DFT code). The gap with vibrations is from one snapshot, so its difference from the gap at rest is noisy. A gap is at Γ. It passes over one filled level for every 20 anions, and up to as many empty ones that are spread over fewer than ten atoms. Our DFT code is version 0.2.0, and VASP is version 6.6.1, in our patched build r10. PET-MAD gives forces in two ways, as the gradient of its energy and by a quicker direct prediction, which needn't agree with it. This cell was quenched with the gradient, and the glasses in the method's own check against measurements with the direct forces. The optical permittivity is from r²SCAN in VASP.", "check_against_measurements": {"summary": "Barriers for holes were compared with 18 photoemission values from three groups, mostly of simple oxides on GaN. A change of insulator within one group's values was 0.63 eV off, against 1.03 eV for predicting no change, but among the metal oxides alone it was hardly better than predicting no change. Barriers for electrons failed the same check (1.6 eV off, no better than no change), and oxynitrides, the interface's own dipole and the other properties are unchecked.", "properties": {"barrier for holes": {"bar": "missed, with an error in a change of 0.63 eV, where 0.5 was allowed and predicting no change gives 1.03", "least_change_taken_as_resolved": "0.65 eV"}}, "failed": {"barrier for electrons": "an error in a change of 1.63 eV, against a bar of 0.50 and 1.60 for predicting no change"}}, "known_limit": "Against 12 measured cases on GaN and SiC, ten of this method's conduction edges were within about 0.8 eV, as often high as low. MgO's was about 3 eV too low, and that of an oxide of Al and Ti 1.5 eV too high. So a change in the barrier for electrons between insulators was no better than predicting none.", "caveats": ["By our own rule, a cell is partly crystallised if its cations' strongest Bragg peak is over half a perfect crystal's. Glassy ones have 0.15 to 0.4 of it, and some lie between.", "The hybrid's gaps of these glasses can miss those of real films by about 2 eV either way. Silica's is 9.9 eV against a measured 8.9 (Afanas'ev and Stesmans, 2000), and MgO's barriers on GaN are 2.3 eV for holes and 0.1 for electrons, against a measured 1.2 and 2.8 (Supardan and colleagues, 2019)."], "quench_ps": 13.8, "partly_crystallised": false, "density_g_cm3": 3.961, "optical_permittivity_zz": 3.137, "gap_ev": {"r2scan": 4.378, "hse06": 5.45, "dielectric_dependent_pbe0": 6.863, "dielectric_dependent_pbe0_with_vibrations": 6.79}, "cations": {"Nb": {"anions_around": 4.889, "median_bond_angstrom": 1.891}, "Sr": {"anions_around": 6.222, "median_bond_angstrom": 2.528}}, "largest_force_left_ev_angstrom": 0.048, "structure_from_learned_potential": {"lattice_angstrom": [[12.176, 0.0, 0.0], [0.0, 12.176, 0.0], [0.0, 0.0, 12.176]], "sites_fractional": [["O", 0.4016, 0.2579, 0.4827], ["Nb", 0.2245, 0.4132, 0.2726], ["Nb", 0.8602, 0.0704, 0.8867], ["Nb", 0.7518, 0.8467, 0.3715], ["O", 0.5784, 0.9236, 0.8197], ["O", 0.343, 0.9639, 0.8596], ["O", 0.1088, 0.0785, 0.7091], ["Nb", 0.9321, 0.6351, 0.2792], ["Nb", 0.2849, 0.6269, 0.4973], ["Sr", 0.1356, 0.9069, 0.8074], ["O", 0.3583, 0.815, 0.1264], ["O", 0.1473, 0.5227, 0.1999], ["Nb", 0.0854, 0.2107, 0.7689], ["Sr", 0.206, 0.2076, 0.5252], ["O", 0.7524, 0.261, 0.1861], ["O", 0.2664, 0.4236, 0.934], ["O", 0.7602, 0.9579, 0.9832], ["O", 0.374, 0.5643, 0.5987], ["Sr", 0.5789, 0.4027, 0.8912], ["O", 0.498, 0.6912, 0.7545], ["Sr", 0.6272, 0.1057, 0.2109], ["Nb", 0.9571, 0.6466, 0.8492], ["O", 0.4103, 0.4101, 0.7724], ["O", 0.9951, 0.8586, 0.3789], ["O", 0.4357, 0.886, 0.6372], ["Sr", 0.7398, 0.3833, 0.3443], ["O", 0.2755, 0.229, 0.7254], ["Sr", 0.0986, 0.418, 0.0282], ["O", 0.9021, 0.5369, 0.7428], ["Nb", 0.3229, 0.307, 0.8535], ["O", 0.552, 0.5699, 0.9997], ["O", 0.8263, 0.4347, 0.528], ["Sr", 0.4396, 0.8568, 0.2948], ["O", 0.9379, 0.1972, 0.8256], ["O", 0.8599, 0.6875, 0.9542], ["O", 0.3361, 0.0551, 0.548], ["O", 0.7374, 0.6468, 0.5984], ["Nb", 0.5067, 0.1501, 0.457], ["O", 0.5395, 0.5195, 0.4307], ["O", 0.7571, 0.1762, 0.9609], ["O", 0.8069, 0.8755, 0.5086], ["O", 0.4576, 0.8119, 0.9473], ["Sr", 0.9895, 0.7744, 0.5576], ["O", 0.0822, 0.5974, 0.9196], ["O", 0.5693, 0.1085, 0.5922], ["O", 0.0814, 0.088, 0.4213], ["Nb", 0.3012, 0.9102, 0.5325], ["O", 0.7977, 0.7192, 0.2854], ["O", 0.9951, 0.7645, 0.7646], ["Nb", 0.6148, 0.9034, 0.9748], ["O", 0.3378, 0.6303, 0.9976], ["O", 0.6081, 0.8179, 0.4065], ["Sr", 0.1219, 0.1349, 0.0792], ["O", 0.0599, 0.9916, 0.1999], ["O", 0.2498, 0.9167, 0.3774], ["O", 0.1855, 0.3027, 0.1801], ["O", 0.4915, 0.0411, 0.35], ["O", 0.1497, 0.6227, 0.5624], ["O", 0.3872, 0.4038, 0.248], ["Nb", 0.0966, 0.9641, 0.3436], ["O", 0.6255, 0.774, 0.0618], ["O", 0.0779, 0.3136, 0.6576], ["O", 0.9784, 0.6182, 0.4206], ["O", 0.4457, 0.2349, 0.9032], ["O", 0.4724, 0.6536, 0.2129], ["Sr", 0.9082, 0.8884, 0.1122], ["Sr", 0.4836, 0.3999, 0.5905], ["Sr", 0.4295, 0.0912, 0.7393], ["Sr", 0.5463, 0.6895, 0.5575], ["O", 0.1727, 0.88, 0.5967], ["Nb", 0.4878, 0.5148, 0.2868], ["Sr", 0.1833, 0.7007, 0.0982], ["O", 0.8727, 0.5075, 0.2262], ["Nb", 0.4657, 0.6831, 0.0504], ["O", 0.3631, 0.7624, 0.4739], ["Nb", 0.3263, 0.9293, 0.0168], ["O", 0.3055, 0.5578, 0.3646], ["Nb", 0.7761, 0.5123, 0.6474], ["O", 0.3038, 0.0539, 0.0903], ["O", 0.6164, 0.2288, 0.3873], ["Nb", 0.8135, 0.2896, 0.0513], ["O", 0.7616, 0.4191, 0.9909], ["O", 0.1848, 0.877, 0.9989], ["O", 0.8267, 0.0027, 0.7611], ["O", 0.9799, 0.009, 0.9557], ["O", 0.9621, 0.2775, 0.0621], ["O", 0.614, 0.473, 0.221], ["Sr", 0.0322, 0.4579, 0.5318], ["O", 0.5353, 0.9945, 0.0612], ["O", 0.2851, 0.7672, 0.7764], ["O", 0.6529, 0.4439, 0.7035], ["Sr", 0.6811, 0.9538, 0.6453], ["Sr", 0.731, 0.5947, 0.0884], ["Nb", 0.4258, 0.8184, 0.7833], ["O", 0.0011, 0.7178, 0.172], ["O", 0.7578, 0.9578, 0.2692], ["O", 0.1605, 0.2392, 0.9053], ["O", 0.1641, 0.3761, 0.4077], ["Sr", 0.2967, 0.5739, 0.8064]]}, "structure_after_r2scan": {"lattice_angstrom": [[11.757, -0.175, 0.005], [-0.175, 12.782, -0.13], [0.005, -0.13, 11.882]], "sites_fractional": [["O", 0.3931, 0.2575, 0.4846], ["Nb", 0.2148, 0.4212, 0.2851], ["Nb", 0.8583, 0.0656, 0.8887], ["Nb", 0.769, 0.8303, 0.3515], ["O", 0.569, 0.9704, 0.8421], ["O", 0.3188, 0.9435, 0.8464], ["O", 0.0964, 0.0883, 0.7058], ["Nb", 0.9649, 0.6165, 0.2764], ["Nb", 0.3058, 0.642, 0.5185], ["Sr", 0.1101, 0.9188, 0.7943], ["O", 0.353, 0.8078, 0.1173], ["O", 0.1235, 0.5279, 0.224], ["Nb", 0.0764, 0.2132, 0.775], ["Sr", 0.1937, 0.2035, 0.5275], ["O", 0.7361, 0.2619, 0.1886], ["O", 0.2513, 0.4341, 0.9444], ["O", 0.7707, 0.954, 0.9847], ["O", 0.4202, 0.5874, 0.5969], ["Sr", 0.573, 0.4125, 0.8937], ["O", 0.5737, 0.7836, 0.7129], ["Sr", 0.6535, 0.0943, 0.2411], ["Nb", 0.9609, 0.6417, 0.8532], ["O", 0.3925, 0.4168, 0.7683], ["O", 0.9651, 0.8613, 0.3865], ["O", 0.4255, 0.9271, 0.642], ["Sr", 0.7297, 0.3865, 0.3436], ["O", 0.2656, 0.2299, 0.7372], ["Sr", 0.0728, 0.4132, 0.0348], ["O", 0.9065, 0.5245, 0.7568], ["Nb", 0.3096, 0.3211, 0.8616], ["O", 0.5659, 0.5827, 0.9837], ["O", 0.8322, 0.4225, 0.531], ["Sr", 0.4443, 0.8684, 0.2839], ["O", 0.9234, 0.1976, 0.8315], ["O", 0.8681, 0.6869, 0.9645], ["O", 0.3235, 0.0614, 0.5303], ["O", 0.7725, 0.6314, 0.5951], ["Nb", 0.4991, 0.1512, 0.4741], ["O", 0.5586, 0.5168, 0.4181], ["O", 0.7435, 0.1603, 0.9648], ["O", 0.7678, 0.8468, 0.51], ["O", 0.4615, 0.822, 0.936], ["Sr", 0.956, 0.7627, 0.5593], ["O", 0.0863, 0.5921, 0.9236], ["O", 0.5577, 0.1241, 0.6156], ["O", 0.0716, 0.0814, 0.4156], ["Nb", 0.2958, 0.9195, 0.5287], ["O", 0.8228, 0.6998, 0.2841], ["O", 0.9984, 0.752, 0.7639], ["Nb", 0.6128, 0.9164, 0.985], ["O", 0.3495, 0.6461, 0.9647], ["O", 0.617, 0.7891, 0.3488], ["Sr", 0.1173, 0.1404, 0.0933], ["O", 0.057, 0.9833, 0.1974], ["O", 0.2385, 0.914, 0.3697], ["O", 0.1697, 0.3178, 0.1876], ["O", 0.5043, 0.034, 0.3736], ["O", 0.178, 0.6019, 0.5994], ["O", 0.3765, 0.4135, 0.2482], ["Nb", 0.0813, 0.957, 0.3455], ["O", 0.6258, 0.7802, 0.0553], ["O", 0.0696, 0.3146, 0.6679], ["O", 0.9995, 0.6152, 0.4276], ["O", 0.435, 0.2589, 0.9182], ["O", 0.4637, 0.6459, 0.1962], ["Sr", 0.9355, 0.8669, 0.0832], ["Sr", 0.4759, 0.4076, 0.5813], ["Sr", 0.4203, 0.0991, 0.7698], ["Sr", 0.5936, 0.6977, 0.5308], ["O", 0.1613, 0.8835, 0.5926], ["Nb", 0.4869, 0.52, 0.2784], ["Sr", 0.1968, 0.6745, 0.0954], ["O", 0.8829, 0.5011, 0.2197], ["Nb", 0.4794, 0.6903, 0.0367], ["O", 0.3673, 0.7796, 0.4782], ["Nb", 0.3013, 0.904, 0.0049], ["O", 0.3116, 0.5649, 0.3837], ["Nb", 0.7829, 0.5014, 0.6501], ["O", 0.2827, 0.0281, 0.0725], ["O", 0.6172, 0.2271, 0.4064], ["Nb", 0.7994, 0.2781, 0.049], ["O", 0.763, 0.4065, 0.9895], ["O", 0.1578, 0.8423, 0.9871], ["O", 0.8357, 0.996, 0.7581], ["O", 0.9928, 0.0195, 0.9491], ["O", 0.951, 0.263, 0.0711], ["O", 0.6074, 0.4719, 0.2013], ["Sr", 0.0427, 0.4619, 0.5476], ["O", 0.5465, 0.9885, 0.0976], ["O", 0.3268, 0.7427, 0.727], ["O", 0.6455, 0.4498, 0.702], ["Sr", 0.6658, 0.9609, 0.6503], ["Sr", 0.7404, 0.5918, 0.0961], ["Nb", 0.4391, 0.8344, 0.767], ["O", 0.0237, 0.7165, 0.18], ["O", 0.778, 0.9429, 0.2595], ["O", 0.1494, 0.2491, 0.9184], ["O", 0.1648, 0.3736, 0.4207], ["Sr", 0.2721, 0.5713, 0.7967]]}, "run_times": ["r²SCAN and HSE06 on the channel's crystal in our DFT code (8 atoms): 8 s on 16 vCPUs (Intel Xeon).", "melt and quench of the insulator on the channel with PET-MAD, 10 runs (268 atoms): 671 to 1,529 s each on 16 vCPUs (AMD EPYC, Intel Xeon).", "r²SCAN relaxation of the stack in our DFT code, 10 runs (364 atoms): 271 to 565 s each on 16 vCPUs (AMD EPYC, Intel Xeon).", "melt, quench and vibrations of the glass with PET-MAD, on its energy's gradient, 6 runs (99 atoms): 1,878 to 2,005 s each on 4 vCPUs (Intel Xeon).", "r²SCAN relaxation of the glass in our DFT code, 6 runs (99 atoms): 214 to 676 s each on 16 vCPUs (AMD EPYC).", "levels of the glass in our DFT code, once with HSE06 and twice with dielectric-dependent PBE0, 6 runs (99 atoms): 211 to 441 s each on 16 vCPUs (AMD EPYC, Intel Xeon)."]}